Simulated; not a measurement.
{"formula": "SrAuScSe3", "space_group": "Cmcm", "property": "electric field gradients and quadrupole couplings", "method": {"name": "r²SCAN", "program": "dft", "known_error": "These runs use's own PAW data, which differ from the ground state's."}, "notes": ["The gradients are for atoms at rest. Vzz is the tensor's principal value of largest size. A coupling is the size of eQVzz/h, for the isotope's tabulated quadrupole moment Q (Stone, IAEA, INDC(NDS)-0833, 2021). A site's number counts its element's sites in the structure's order.", "Spin–orbit coupling is left out, which can move the gradients at and beside Au. In our tests it moved some heavy elements' by next to nothing, and Bi's in Bi₂Se₃ by over half.", "The remaining notes are on the crystal's structure and ground state.", "The gap in r²SCAN is typically 20 to 30% too narrow, by our tests."], "caution": "Some of these results are doubtful; see the notes after them.", "structure": {"cell": {"a": 4.047, "b": 13.608, "c": 10.474}, "sites": [["Sr", "4c", 0, 0.2427, 0.25], ["Au", "4c", 0, 0.5415, 0.25], ["Sc", "4a", 0, 0, 0], ["Se", "4c", 0, 0.9155, 0.25], ["Se", "8f", 0, 0.3633, 0.5421]], "relaxed_in": "r²SCAN", "starting_structure": "a calculated one from the Open Quantum Materials Database"}, "values": {"sites": {"Sr": {"Vzz_1e21_V_per_m2": 2.09, "asymmetry": 0.43, "isotope": "87Sr", "quadrupole_coupling_size_MHz": 15.4, "highest_NQR_line_MHz": 2.53}, "Au": {"Vzz_1e21_V_per_m2": 11.2, "asymmetry": 0.88, "Vzz_axis": "along a", "isotope": "197Au", "quadrupole_coupling_size_MHz": 148, "highest_NQR_line_MHz": 82.9}, "Sc": {"Vzz_1e21_V_per_m2": 2.03, "asymmetry": 0.21, "isotope": "45Sc", "quadrupole_coupling_size_MHz": 10.8, "highest_NQR_line_MHz": 2.3}, "Se1": {"Vzz_1e21_V_per_m2": -7.67, "asymmetry": 0.5}, "Se2": {"Vzz_1e21_V_per_m2": 17.9, "asymmetry": 0.2}}}, "ground_state": {"method": "r²SCAN", "program": "dft", "energy_above_hull_meV_per_atom": 109, "magnetic_order": "none"}, "notes_on_the_results": {"notes": ["By Löwdin's projections in the DFT code, Au's d orbitals hold 9.71 electrons, and dxy + dx²−y² − (dxz + dyz)/2 − dz² is −0.02, with z along the axis of Vzz. These counts move charge from anions to cations, so they compare only between sites with like neighbours, and to about 0.03 electron. A positive imbalance makes Vzz more positive, but uneven p orbitals, which aren't counted, often outweigh it.", "The gradient at Au is less sure than the known error says. Those of linear gold(I) were 11 to 38% too small, and those of square-planar gold(III) up to 1.9 mm/s off, most of all where the measured one is near zero.", "Where the asymmetry is near 1, Vzz's sign and axis say little."]}, "run_times": {"this_property": ["r²SCAN single point with electric field gradients (12 atoms, 144 k-points): 12 s on 4 vCPUs (Intel Xeon).", "r²SCAN single point (12 atoms, 144 k-points): 35 s on 4 vCPUs (Intel Xeon).", "Together these used 3.1 vCPU-minutes."]}}